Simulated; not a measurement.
{"formula": "LaY3O6", "space_group": "Ia-3", "property": "dielectric response", "method": {"name": "r²SCAN perturbation theory, at 0 K", "program": "dft", "known_error": "In our tests against measurements, in r²SCAN, electronic permittivities of main-group and closed-shell compounds were typically 4% too high (65 crystals), and static ones under 20 were 4% off (85, mostly measured at room temperature)."}, "notes": ["The indices and the reflectance, at normal incidence, hold well below the gap and above the vibrations, and the polarisability is by Clausius and Mossotti's relation.", "Tensors have x along a and y in the plane of a and b, and a Born tensor is that of the atom at its site's listed position, with a row for each direction of the field.", "The listed frequencies are harmonic, at Γ and transverse, with each degenerate set given once. Stability away from Γ wasn't calculated.", "The remaining notes are on the crystal's structure and ground state.", "The gap in r²SCAN is typically 20 to 30% too narrow, by our tests."], "structure": {"cell": {"a": 10.801}, "sites": [["La", "8a", 0, 0, 0], ["Y", "24d", 0.2787, 0, 0.25], ["O", "48e", 0.1046, 0.1466, 0.6312]], "relaxed_in": "r²SCAN", "starting_structure": "an ordered model of a disordered alloy, made by putting other elements into a structure from the Materials Project or the Crystallography Open Database and relaxing it with the learned potential PET-OMat"}, "values": {"static_permittivity": 14.9, "electronic_permittivity": 3.83, "ionic_permittivity": 11.1, "refractive_index": 1.96, "principal_refractive_indices": [1.956, 1.956, 1.956], "birefringence": 0.0, "reflectance_below_the_gap": 0.105, "electronic_polarisability_Å3_per_formula_unit": 18.2, "static_permittivity_tensor": [[14.9, 0, 0], [0, 14.9, 0], [0, 0, 14.9]], "electronic_permittivity_tensor": [[3.83, 0, 0], [0, 3.83, 0], [0, 0, 3.83]], "born_charges_e": [{"site": "La", "mean": 4.02, "tensor": [[4.02, -0.47, -0.49], [-0.49, 4.02, -0.47], [-0.47, -0.49, 4.02]]}, {"site": "Y", "mean": 3.64, "tensor": [[3.49, 0, 0], [0, 3.64, 0.32], [0, 0.37, 3.8]]}, {"site": "O", "mean": -2.49, "tensor": [[-2.4, -0.04, 0.25], [-0.01, -2.36, -0.31], [0.22, -0.22, -2.71]]}], "infrared_active_frequencies_cm-1": [84, 124, 143, 158, 184, 209, 248, 269, 289, 304, 330, 352, 383, 425, 455, 540], "permittivity_that_each_adds": [0.7, 0.04, 0.16, 0.0, 0.07, 0.42, 4.04, 1.42, 0.13, 0.41, 0.04, 3.38, 0.1, 0.05, 0.01, 0.13], "other_optical_frequencies_cm-1": [71, 108, 123, 133, 147, 180, 193, 210, 212, 214, 233, 266, 276, 285, 294, 323, 327, 343, 358, 360, 370, 378, 398, 418, 424, 441, 481, 524, 546, 554, 568, 572], "highest_polar_longitudinal_frequency_cm-1": 605}, "ground_state": {"method": "r²SCAN", "program": "dft", "energy_above_hull_meV_per_atom": 26, "magnetic_order": "none"}, "notes_on_the_results": {"notes": ["Of the 11.1 that the ions add to the mean permittivity, 4.04 comes from the vibration at 248 cm⁻¹ (kinetic energy 57% O, 30% Y and 13% La), 3.38 from that at 352 cm⁻¹ (87% O and 11% Y) and 1.42 from that at 269 cm⁻¹ (59% Y, 31% O and 10% La). The lowest vibration that adds 0.1 or more is at 84 cm⁻¹ (75% La and 17% Y), and adds 0.70. The polar vibrations' mean frequency, weighted by what each adds and taken over inverse squares, is 214 cm⁻¹.", "The lowest optical vibration's kinetic energy is 82% La and 13% Y, and the highest one's 95% O.", "The structure's symmetry forbids piezoelectricity."]}, "run_times": {"this_property": ["r²SCAN DFPT Γ-point phonons, permittivity and Born charges with their ground state (40 atoms, 3×3×3 k-mesh, 3×3×3 k-mesh for the density and further k-points of its own for the field's response): 2.1 min on 16 vCPUs (AMD EPYC)."]}}